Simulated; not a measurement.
{"formula": "C11H11BrN2O2S", "space_group": "P-1", "property": "orbital make-up of the electronic states", "method": {"name": "r²SCAN+rVV10, with Löwdin's projections of the states", "program": "our DFT code", "known_error": "In our tests on 61 crystals, our DFT code and VASP agreed within 0.05 eV on a centre and 1 point on a share nine times in ten, but another choice of orbitals often changes a share by 10 to 60% of itself, and typically moves a centre by 0.1 eV, or by 0.3 for an early metal's d and 0.7 for a metal's p."}, "notes": ["Our DFT code projects the states on free atoms' orbitals, made orthogonal by Löwdin's method, and our own script averages over energy, so counts and shares are approximate.", "A shell's centre is the mean energy of the middle 80% of its filled states, over all its element's atoms, and its marks are the means around their 10% and 90% points. Its count includes its share of the bonds, so a formally empty shell has one too.", "Energies are from the valence-band top, and states are counted down to −12 eV. A shell may have gaps between its marks, so its centre is a mean and needn't be a level. Weight in a distant band can pull a mark far out, and the centre too.", "The shares of the highest filled and the lowest empty state are means over any states that are degenerate with them. Those within 0.3 eV can differ, since a flatter band nearby can outweigh that state.", "The rest of the states lies in shells that aren't named, such as most elements' outer s, or in no orbital, as between the atoms.", "These states are calculated without spin–orbit coupling, which would split Br 4p.", "The remaining notes are on the crystal's structure and ground state.", "In a crystal of molecules, the gap in r²SCAN+rVV10 was typically 35 to 45% narrower than by G₀W₀ in our tests."], "caution": "Some of these results are doubtful; see the notes after them.", "structure": {"cell": {"a": 7.361, "b": 7.947, "c": 10.526, "alpha": 86.7, "beta": 78.12, "gamma": 86.22}, "sites": [["C", "2i", 0.0054, 0.1699, 0.2265], ["C", "2i", 0.1363, 0.1286, 0.1192], ["C", "2i", 0.1606, 0.7164, 0.7697], ["C", "2i", 0.1899, 0.9917, 0.3225], ["C", "2i", 0.2004, 0.5884, 0.6796], ["C", "2i", 0.2229, 0.5664, 0.1931], ["C", "2i", 0.2821, 0.7366, 0.8518], ["C", "2i", 0.2798, 0.3109, 0.5171], ["C", "2i", 0.3572, 0.4809, 0.6751], ["C", "2i", 0.4431, 0.6322, 0.8451], ["C", "2i", 0.481, 0.5044, 0.7578], ["H", "2i", 0.1067, 0.655, 0.2278], ["H", "2i", 0.1066, 0.5743, 0.6147], ["H", "2i", 0.1495, 0.2706, 0.5783], ["H", "2i", 0.1596, 0.8969, 0.5064], ["H", "2i", 0.1827, 0.4369, 0.2176], ["H", "2i", 0.2535, 0.837, 0.9196], ["H", "2i", 0.252, 0.4191, 0.4536], ["H", "2i", 0.2659, 0.5843, 0.0879], ["H", "2i", 0.3503, 0.8081, 0.3973], ["H", "2i", 0.3471, 0.2068, 0.4592], ["H", "2i", 0.4619, 0.3486, 0.0917], ["O", "2i", 0.3666, 0.6035, 0.2579], ["O", "2i", 0.4071, 0.3505, 0.5949], ["N", "2i", 0.0388, 0.0932, 0.3409], ["N", "2i", 0.2517, 0.9027, 0.4187], ["S", "2i", 0.3073, 0.9865, 0.1598], ["Br", "2i", 0.1652, 0.224, 0.9497]], "relaxed_in": "r²SCAN+rVV10", "starting_structure": "a measured one from the Crystallography Open Database"}, "values": {"filled_shells": {"C 2p": {"electrons_per_atom": 2.6, "centre_eV": -5.88, "lower_mark_eV": -9.9, "upper_mark_eV": -1.8}, "H 1s": {"electrons_per_atom": 0.6, "centre_eV": -6.52, "lower_mark_eV": -10.2, "upper_mark_eV": -3.7}, "O 2p": {"electrons_per_atom": 4.1, "centre_eV": -5.5, "lower_mark_eV": -8.9, "upper_mark_eV": -2.0}, "N 2p": {"electrons_per_atom": 3.8, "centre_eV": -5.33, "lower_mark_eV": -10.1, "upper_mark_eV": -1.3}, "S 3p": {"electrons_per_atom": 3.8, "centre_eV": -4.22, "lower_mark_eV": -8.4, "upper_mark_eV": -1.9}, "Br 4p": {"electrons_per_atom": 5.0, "centre_eV": -3.56, "lower_mark_eV": -6.8, "upper_mark_eV": -2.0}}, "shares_within_0.3_eV_of_the_valence_band_top_percent": {"C 2p": 52, "N 2p": 23, "Br 4p": 10, "S 3p": 7, "O 2p": 5, "H 1s": 1, "the rest": 2}, "shares_within_0.3_eV_of_the_conduction_band_bottom_percent": {"C 2p": 71, "S 3p": 8, "Br 4p": 4, "N 2p": 3, "O 2p": 2, "H 1s": 1, "the rest": 10}, "shares_of_the_highest_filled_state_percent": {"C 2p": 52, "N 2p": 21, "Br 4p": 11, "O 2p": 7, "S 3p": 6, "H 1s": 1, "the rest": 2}, "shares_of_the_lowest_empty_state_percent": {"C 2p": 73, "S 3p": 10, "N 2p": 3, "O 2p": 3, "Br 4p": 1, "H 1s": 1, "the rest": 9}}, "ground_state": {"method": "r²SCAN+rVV10", "program": "our DFT code", "energy_above_hull_meV_per_atom": 298, "magnetic_order": "none"}, "notes_on_the_results": {"notes": ["What a shell has below the lowest energy that is counted, as in the 2s bands of N, O and F, is left out, so its count can be short. That limit may run through a band here, so the marks and centres of H 1s and N 2p may depend on it."]}, "run_times": {"this_property": ["Our DFT code, r²SCAN+rVV10 single point with density of states (56 atoms, 48 k-points, 336-point k-mesh for the density of states): 1.7 min on 16 vCPUs (AMD EPYC)."]}}